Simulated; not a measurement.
{"formula": "YbRh3B2", "space_group": "P6/mmm", "property": "Bader charges", "method": {"name": "r²SCAN, with Bader's analysis of the density", "program": "our DFT code", "known_error": "In our tests on over 100 crystals, our DFT code's and VASP's mean charges of an element differed by 0.01 e in the median, and by about 0.3 e at most, in perchlorates, where our DFT code's match a calculation with all the electrons."}, "notes": ["A Bader charge is not an oxidation state: in a salt it's usually smaller, and in an alloy it also counts how the atoms share the space.", "Our own script averages the atoms' charges, and gives any maximum of the density on a bond between two like atoms of a non-metal or metalloid to those atoms.", "Electrons between the atoms, as in an electride, count as an atom's unless the density has a maximum there.", "The values leave out spin–orbit coupling.", "The remaining notes are on the crystal's structure and ground state.", "r²SCAN binds trivalent Yb too weakly, by about 0.6 eV for each Yb atom beyond its usual error, and divalent YbCl₂ by 0.4, in our tests against measurement. It also puts Yb's filled 4f levels too high, which narrows the gap of a compound of divalent Yb or closes it."], "caution": "The crystal's structure or ground state is in some doubt; see the notes after the results.", "values": {"mean_charges_e": {"Yb": 1.42, "Rh": -0.44, "B": -0.05}, "mean_basin_volumes_Å3": {"Yb": 14.6, "Rh": 16.1, "B": 7.5}}, "structure": {"cell": {"a": 5.532, "c": 2.936}, "sites": [["Yb", "1a", 0, 0, 0], ["Rh", "3g", 0.5, 0, 0.5], ["B", "2c", "1/3", "2/3", 0]], "relaxed_in": "r²SCAN", "starting_structure": "a calculated one from the Materials Project"}, "ground_state": {"method": "r²SCAN", "program": "our DFT code", "energy_above_hull_meV_per_atom": 0, "magnetic_order": "antiferromagnetic", "kind_of_order_is_decided_in_this_method": false}, "notes_on_the_results": {"notes": ["The remaining notes are on the crystal's structure and ground state.", "The magnetic order is undecided, since the lowest states are too close to rank with confidence. DFT often gives a metal weak moments that the real one lacks, so this one's may not be real.", "Spin–orbit coupling takes the ground state's density of states at the Fermi level from 0.65 to 1.09 per eV per atom. So large a change may come from a sharp peak, and is then unreliable."]}, "run_times": {"this_property": ["Our DFT code, r²SCAN single point with Bader charges (12 atoms, 9×9×9 k-mesh, spin-polarised): 37 s on 16 vCPUs (AMD EPYC)."]}}